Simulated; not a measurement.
{"formula": "HfCoSb", "space_group": "F-43m", "property": "orbital make-up of the electronic states", "method": {"name": "r²SCAN, with Löwdin's projections of the states", "program": "our DFT code", "known_error": "In our tests on 61 crystals, our DFT code and VASP agreed within 0.05 eV on a centre and 1 point on a share nine times in ten, but another choice of orbitals often changes a share by 10 to 60% of itself, and typically moves a centre by 0.1 eV, or by 0.3 for an early metal's d and 0.7 for a metal's p."}, "notes": ["Our DFT code projects the states on free atoms' orbitals, made orthogonal by Löwdin's method, and our own script averages over energy, so counts and shares are approximate.", "A shell's centre is the mean energy of the middle 80% of its filled states, over all its element's atoms, and its marks are the means around their 10% and 90% points. Its count includes its share of the bonds, so a formally empty shell has one too.", "Energies are from the valence-band top, and states are counted down to −12 eV, or −17 for Hf 5d, Sb 5s and Sb 5p. A shell may have gaps between its marks, so its centre is a mean and needn't be a level. Weight in a distant band can pull a mark far out, and the centre too.", "The shares of the highest filled and the lowest empty state are means over any states that are degenerate with them. Those within 0.3 eV can differ, since a flatter band nearby can outweigh that state.", "The rest of the states lies in shells that aren't named, such as most elements' outer s, or in no orbital, as between the atoms. Most metals' empty p shells aren't projected on, so their neighbours' counts and shares take in part of that weight.", "These states are calculated without spin–orbit coupling, which would split Hf 5d and Sb 5p.", "The remaining notes are on the crystal's structure and ground state.", "The gap in r²SCAN is typically 20 to 30% too narrow, by our tests."], "structure": {"cell": {"a": 6.028}, "sites": [["Hf", "4a", 0, 0, 0], ["Co", "4c", 0.25, 0.25, 0.25], ["Sb", "4b", 0.5, 0.5, 0.5]], "relaxed_in": "r²SCAN", "starting_structure": "a calculated one from the Open Quantum Materials Database"}, "values": {"filled_shells": {"Hf 5d": {"electrons_per_atom": 3.2, "centre_eV": -2.04, "lower_mark_eV": -6.5, "upper_mark_eV": -0.3}, "Co 3d": {"electrons_per_atom": 8.1, "centre_eV": -1.15, "lower_mark_eV": -2.8, "upper_mark_eV": -0.4}, "Sb 5s": {"electrons_per_atom": 1.4, "centre_eV": -9.97, "lower_mark_eV": -10.8, "upper_mark_eV": -7.4}, "Sb 5p": {"electrons_per_atom": 3.6, "centre_eV": -3.45, "lower_mark_eV": -5.3, "upper_mark_eV": -0.9}}, "shares_within_0.3_eV_of_the_valence_band_top_percent": {"Co 3d": 48, "Hf 5d": 35, "Sb 5p": 11, "the rest": 6}, "shares_within_0.3_eV_of_the_conduction_band_bottom_percent": {"Co 3d": 53, "Hf 5d": 33, "Sb 5p": 11, "the rest": 3}, "shares_of_the_highest_filled_state_percent": {"Co 3d": 68, "Hf 5d": 15, "Sb 5p": 9, "the rest": 7}, "shares_of_the_lowest_empty_state_percent": {"Co 3d": 59, "Hf 5d": 30, "Sb 5p": 9, "the rest": 2}}, "ground_state": {"method": "r²SCAN", "program": "our DFT code", "energy_above_hull_meV_per_atom": 0, "magnetic_order": "none"}, "run_times": {"this_property": ["Our DFT code, r²SCAN single point with density of states (3 atoms, 7×7×7 k-mesh, 16×16×16 k-mesh for the density of states): 7 s on 4 vCPUs (AMD EPYC)."]}}